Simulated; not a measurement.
{"material": "Zn0.67Mg0.33O with Ca on 8.33% of the cation sites, stress-free", "wanted": "its permittivity, stiffness and piezoelectric constants", "series": ["Wurtzites with 4 Ca on cation sites, in a cell of 48 formula units, stress-free: the host changes", "Zn0.67Mg0.33O with 4 X on cation sites, in a cell of 48 formula units, stress-free: the element X changes", "Zn0.67Mg0.33O with n Ca on cation sites, in a cell of 48 formula units, stress-free: the number n changes"], "method": "Plane-wave PAW DFT in our DFT code, at 0 K, in a neutral periodic cell of 48 formula units, Zn28Mg16Ca4O48, with a smooth cutoff centred at 570 eV (510 in HSE06). Structures were searched with the learned potential PET-MAD, and relaxed on the forces of r²SCAN+rVV10. The cations are in one fixed quasi-random arrangement. The cell's a and c are relaxed, and it keeps its hexagonal shape. Values in r²SCAN, PBEsol, LDA and HSE06 are each relaxed again in that functional, on its own lattice. Gaps are between the last filled and the first empty level on four k-points that include Γ, after a search for lower electronic states. Optical permittivities and Born charges are by perturbation theory, on k-points that our DFT code refines. The ions' harmonic response, the stiffness and the Berry phases are by finite differences on a shifted 2×2×2 k-mesh, and in HSE06 on those four points.", "definitions": "Permittivities are relative and at fixed strain, stiffnesses are at fixed field, and piezoelectric constants are the proper ones. All are those of one domain, with no part from moving walls, hopping defects or a change of phase. Axis 3 is c, from a cation to the anion that it bonds along c, and the tensors are averaged about it. d33f = e33/C33 and e31f = e31 − e33·C13/C33 are a clamped film's, kt² = e33²/(e33² + ε₀·ε33·C33), and the sound speed is the longitudinal one at open circuit. The effective polar frequency is that at which one vibration with all the Born charges' strength would give the ions' part of the permittivity. The shifts are means along axis 3, for a field or a strain along it, and linearity is tested only there. Coordinations are Hoppe's effective ones.", "known_errors": ["Mean errors of r²SCAN+rVV10 against measurements at room temperature, with marks that were set beforehand: undoped wurtzites' stiffness, 5% on 15 values (mark 10%); undoped wurtzites' piezoelectric constants, 17% on 6 values (mark 20%); undoped wurtzites' static permittivity, 8% on 5 values (mark 15%); d33 in wurtzite alloys other than AlScN, 57% on 4 values (mark 30%), which misses; their gain in d33, 37% on 6 changes with doping (mark 50%); wurtzites' optical permittivity, 12% on 11 values (mark 10%) and 37% on 5 changes with doping (mark 50%), which misses.", "For ZnO and its alloys alone, the sizes were off by these amounts: static permittivity +12 to +18% (2 values); constants e +9 to +43% (3 values); constants d +71 to +122% (2 values); stiffness −19 to +14% (5 values); optical permittivity +13 to +20% (7 values).", "Most alloys' measured values are films' or resonators', and laboratories differ by up to about half, so that error may not all be the method's. Strained films, GaN's piezoelectric constants and hosts other than AlN, GaN and ZnO weren't checked against measurements.", "Against denser k-meshes, in three alloys, the semilocal permittivities, stiffnesses and e33 moved by 0.2% at most, and the shears' e by under 2%.", "In 8 polar cells VASP, along our DFT code's patterns of shifts, differed on average by 12.6% in the ions' part of ε33, 1.2% in e33 and 0.3% in C33.", "In 12 nitride alloys, the standard deviation between two or three quasi-random arrangements was 0 to 8% in e33, 1 to 12% in d33f and 0 to 5% in ε33."], "phases": {"wurtzite": {"static_permittivity_33": {"r²SCAN+rVV10": 8.5, "r²SCAN": 8.57, "PBEsol": 9.2, "LDA": 8.73, "HSE06": 8.3}, "static_permittivity_11": {"r²SCAN+rVV10": 7.24, "r²SCAN": 7.32, "PBEsol": 7.9, "LDA": 7.5, "HSE06": 7.07}, "optical_permittivity_33": {"r²SCAN+rVV10": 3.64, "r²SCAN": 3.61, "PBEsol": 4.05, "LDA": 3.97, "HSE06": 3.33}, "optical_permittivity_11": {"r²SCAN+rVV10": 3.59, "r²SCAN": 3.56, "PBEsol": 3.97, "LDA": 3.9, "HSE06": 3.29}, "e33_C_per_m2": {"r²SCAN+rVV10": 1.63, "r²SCAN": 1.56, "PBEsol": 1.55, "LDA": 1.65, "HSE06": 1.47}, "e31_C_per_m2": {"r²SCAN+rVV10": -0.64, "r²SCAN": -0.62, "PBEsol": -0.62, "LDA": -0.65, "HSE06": -0.58}, "e15_C_per_m2": {"r²SCAN+rVV10": -0.47, "r²SCAN": -0.44, "PBEsol": -0.45, "LDA": -0.48, "HSE06": -0.41}, "d33_pm_per_V": {"r²SCAN+rVV10": 22.7, "r²SCAN": 20.4, "PBEsol": 21.4, "LDA": 22.2, "HSE06": 17.6}, "d31_pm_per_V": {"r²SCAN+rVV10": -9.8, "r²SCAN": -8.8, "PBEsol": -9.3, "LDA": -9.6, "HSE06": -7.5}, "d15_pm_per_V": {"r²SCAN+rVV10": -11.2, "r²SCAN": -10.5, "PBEsol": -11.3, "LDA": -11.6, "HSE06": -9.0}, "d33f_pm_per_V": {"r²SCAN+rVV10": 10.0, "r²SCAN": 9.45, "PBEsol": 9.77, "LDA": 9.68, "HSE06": 8.75}, "e31f_C_per_m2": {"r²SCAN+rVV10": -1.71, "r²SCAN": -1.59, "PBEsol": -1.59, "LDA": -1.72, "HSE06": -1.44}, "thickness_coupling_kt2_percent": {"r²SCAN+rVV10": 17.8, "r²SCAN": 16.3, "PBEsol": 15.7, "LDA": 17.1, "HSE06": 14.9}, "C33_GPa": {"r²SCAN+rVV10": 163, "r²SCAN": 165, "PBEsol": 159, "LDA": 170, "HSE06": 168}, "C11_GPa": {"r²SCAN+rVV10": 194, "r²SCAN": 192, "PBEsol": 185, "LDA": 200, "HSE06": 195}, "C12_GPa": {"r²SCAN+rVV10": 119, "r²SCAN": 115, "PBEsol": 111, "LDA": 123, "HSE06": 110}, "C13_GPa": {"r²SCAN+rVV10": 106, "r²SCAN": 102, "PBEsol": 99, "LDA": 111, "HSE06": 98}, "C44_GPa": {"r²SCAN+rVV10": 42, "r²SCAN": 43, "PBEsol": 39, "LDA": 41, "HSE06": 46}, "sound_speed_along_c_km_per_s": {"r²SCAN+rVV10": 6.64, "r²SCAN": 6.64, "PBEsol": 6.49, "LDA": 6.64, "HSE06": 6.66}, "gap_eV": {"r²SCAN+rVV10": 2.2, "r²SCAN": 2.24, "PBEsol": 1.67, "LDA": 1.77, "HSE06": 3.43}, "lattice_constants_A": {"r²SCAN+rVV10": [3.288, 5.16], "r²SCAN": [3.296, 5.182], "PBEsol": [3.292, 5.184], "LDA": [3.253, 5.118], "HSE06": [3.302, 5.197]}, "what_explains_them_in_r²SCAN+rVV10": {"c_over_a": 1.569, "mean_u": 0.3878, "least_and_most_buckling_of_a_column_A": [0.45, 0.62], "volume_per_cation_site_A3": 24.16, "density_g_per_cm3": 4.507, "by_element": {"Zn": {"coordination": 4.0, "bond_A": 1.976, "bader_charge_e": 1.27, "born_charge_11_33_e": [2.01, 2.04], "shift_against_O_pm_per_MV_per_cm": 0.31, "shift_against_O_pm_per_percent_of_strain": 1.29}, "Mg": {"coordination": 4.0, "bond_A": 1.968, "bader_charge_e": 1.73, "born_charge_11_33_e": [1.88, 1.96], "shift_against_O_pm_per_MV_per_cm": 0.28, "shift_against_O_pm_per_percent_of_strain": 1.52}, "Ca": {"coordination": 4.0, "bond_A": 2.192, "bader_charge_e": 1.52, "born_charge_11_33_e": [2.22, 2.29], "shift_against_O_pm_per_MV_per_cm": 0.46, "shift_against_O_pm_per_percent_of_strain": 3.07}, "O": {"coordination": 3.9, "bond_A": 1.982, "bader_charge_e": -1.45, "born_charge_11_33_e": [-1.98, -2.03]}}, "largest_shear_stress_that_the_held_shape_leaves_GPa": 0.2, "effective_polar_frequency_11_33_per_cm": [437, 389], "ions'_part_of_the_permittivity_33": {"linear": 4.86, "between fields of ±1 MV/cm": 4.86}, "with_the_ions_clamped": {"e33_C_per_m2": -0.44, "C33_GPa": 271}, "ions'_part_of_e33_C_per_m2": {"linear": 2.08, "between strains of ±0.5%": 2.08}}}}, "changes": {"from": "ZnO with Mg on 33.3% of the cation sites, stress-free", "the wurtzite phase's static permittivity along c": {"r²SCAN+rVV10": 0.28, "r²SCAN": 0.25, "PBEsol": 0.18, "LDA": 0.24, "HSE06": 0.24, "methods_agree_on_the_sign": "yes"}, "the wurtzite phase's e33, in C/m²": {"r²SCAN+rVV10": 0.18, "r²SCAN": 0.17, "PBEsol": 0.17, "LDA": 0.2, "HSE06": 0.16, "methods_agree_on_the_sign": "yes"}, "the wurtzite phase's d33 with its plane clamped, in pm/V": {"r²SCAN+rVV10": 2.65, "r²SCAN": 2.41, "PBEsol": 2.51, "LDA": 2.66, "HSE06": 2.1, "methods_agree_on_the_sign": "yes"}, "the wurtzite phase's thickness coupling kt², in %": {"r²SCAN+rVV10": 5.0, "r²SCAN": 4.6, "PBEsol": 4.5, "LDA": 5.2, "HSE06": 4.0, "methods_agree_on_the_sign": "yes"}, "the wurtzite phase's C33, in GPa": {"r²SCAN+rVV10": -34, "r²SCAN": -32, "PBEsol": -31, "LDA": -36, "HSE06": -30, "methods_agree_on_the_sign": "yes"}}, "r²SCAN+rVV10_structure_of_the_wurtzite_phase": {"cell_A": [[9.865, 0.0, 0.0], [0.0, 11.391, 0.0], [0.0, 0.0, 10.321]], "fractional_positions": {"Zn": "0.0019 0.9986 0.9998; 0.1683 0.2443 0.0058; 0.9989 0.1624 0.2459; 0.0016 0.9971 0.4965; 0.1653 0.2466 0.4957; 0.0023 0.1529 0.7503; 0.1710 0.9196 0.2505; 0.0057 0.5047 0.4995; 0.0018 0.6738 0.7585; 0.1703 0.9172 0.7505; 0.3374 0.1674 0.2533; 0.5024 0.4167 0.2562; 0.5012 0.2487 0.5015; 0.3339 0.5013 0.0107; 0.4978 0.7574 0.0011; 0.5014 0.9179 0.2478; 0.4984 0.7527 0.4994; 0.4979 0.9162 0.7525; 0.8346 0.2459 0.0018; 0.6619 0.1672 0.2475; 0.6651 0.9982 0.4998; 0.8334 0.2370 0.4956; 0.6624 0.1611 0.7512; 0.8269 0.9216 0.2496; 0.6634 0.5053 0.5013; 0.8341 0.7525 0.5083; 0.6631 0.6758 0.7468; 0.8326 0.9214 0.7486", "Mg": "0.1673 0.4104 0.2477; 0.9991 0.4951 0.0101; 0.1718 0.7518 0.9936; 0.1681 0.7526 0.5100; 0.3299 0.0009 0.0020; 0.4922 0.2483 0.9963; 0.3341 0.9990 0.4968; 0.3343 0.1584 0.7467; 0.4948 0.4174 0.7417; 0.3380 0.6722 0.2507; 0.3347 0.5033 0.4928; 0.3403 0.6672 0.7501; 0.6663 0.0031 0.9973; 0.8317 0.4099 0.2651; 0.8307 0.7611 0.9932; 0.6632 0.6725 0.2556", "Ca": "0.1750 0.4113 0.7563; 0.9981 0.6742 0.2431; 0.8336 0.4081 0.7273; 0.6614 0.5017 0.9971", "O": "0.9997 0.9960 0.1928; 0.1682 0.2436 0.1976; 0.0012 0.1622 0.4375; 0.1684 0.4149 0.4430; 0.0027 0.9902 0.6883; 0.1661 0.2296 0.6859; 0.0021 0.1645 0.9434; 0.1674 0.4148 0.9713; 0.9957 0.4852 0.2003; 0.1859 0.7600 0.1827; 0.0016 0.6723 0.4561; 0.1688 0.9151 0.4429; 0.0080 0.5170 0.6894; 0.1722 0.7503 0.7022; 0.9984 0.6665 0.9587; 0.1677 0.9177 0.9422; 0.3360 0.0036 0.1931; 0.4986 0.2541 0.1887; 0.3359 0.1656 0.4447; 0.5011 0.4153 0.4480; 0.3352 0.9964 0.6879; 0.4982 0.2487 0.6946; 0.3304 0.1630 0.9384; 0.4789 0.4085 0.9318; 0.3346 0.5027 0.2047; 0.5009 0.7518 0.1933; 0.3308 0.6705 0.4419; 0.4998 0.9175 0.4398; 0.3445 0.5094 0.6807; 0.4977 0.7552 0.6899; 0.3367 0.6648 0.9425; 0.4971 0.9230 0.9446; 0.6634 0.0041 0.1883; 0.8312 0.2474 0.1965; 0.6629 0.1639 0.4395; 0.8336 0.4128 0.4615; 0.6628 0.9965 0.6923; 0.8338 0.2194 0.6846; 0.6629 0.1694 0.9439; 0.8466 0.4077 0.9427; 0.6705 0.5026 0.2139; 0.8124 0.7618 0.1826; 0.6681 0.6711 0.4466; 0.8321 0.9169 0.4424; 0.6514 0.5108 0.6954; 0.8349 0.7537 0.7002; 0.6645 0.6861 0.9370; 0.8334 0.9255 0.9401"}}, "run_times": ["one phase's search with PET-MAD, and its r²SCAN+rVV10 relaxations in our DFT code, 2 runs (96 atoms): 90 to 138 s each on 8 vCPUs (AMD EPYC, Intel Xeon).", "r²SCAN+rVV10 relaxations and responses to fields and strains, for 1 phase, in our DFT code (96 atoms): 2,439 s on 16 vCPUs (AMD EPYC).", "the phases relaxed again in r²SCAN, in our DFT code, with steps from PET-MAD (96 atoms): 39 s on 8 vCPUs (AMD EPYC).", "r²SCAN relaxations and responses to fields and strains, for 1 phase, in our DFT code (96 atoms): 1,728 s on 16 vCPUs (AMD EPYC).", "the phases relaxed again in PBEsol, in our DFT code, with steps from PET-MAD (96 atoms): 65 s on 8 vCPUs (Intel Xeon).", "PBEsol relaxations and responses to fields and strains, for 1 phase, in our DFT code (96 atoms): 5,099 s on 16 vCPUs (Intel Xeon).", "the phases relaxed again in LDA, in our DFT code, with steps from PET-MAD (96 atoms): 67 s on 8 vCPUs (Intel Xeon).", "LDA relaxations and responses to fields and strains, for 1 phase, in our DFT code (96 atoms): 2,453 s on 16 vCPUs (AMD EPYC).", "HSE06 relaxations and responses to fields and strains, for 1 phase, in our DFT code (96 atoms): 9,260 s on 16 vCPUs (AMD EPYC)."]}